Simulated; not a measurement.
{"formula": "Ba6Ru2ON6", "space_group": "R-3", "property": "band gap", "method": {"name": "HSE06, without phonons or spin–orbit coupling", "program": "dft", "known_error": "In our one test on a magnet of a 4d or 5d metal HSE06's gap was about 2 eV wider than the measured one, and in 44 magnetic insulators of 3d metals it missed by 0.7 eV on average."}, "notes": ["Whether the gap is direct is judged in the zone of the magnetic cell, which is twice as large as the crystal's primitive cell and folds its bands.", "An atomic sphere holds only a third to three quarters of a 4d or 5d ion's spin.", "The remaining notes are on the crystal's structure and ground state.", "r²SCAN can give a metal moments that are too large, or that the real one lacks, and can choose the wrong order."], "caution": "Some of these results are doubtful; see the notes after them.", "values": {"band_gap_eV": 0.72, "gap_type": "indirect", "least_direct_gap_eV": 0.76, "sizes_of_the_largest_moments_within_atomic_spheres_μB": {"Ru": 0.71, "N": 0.16}}, "structure": {"cell": {"a": 8.046, "c": 17.295}, "sites": [["Ba", "18f", 0.016, 0.4289, 0.7478], ["Ru", "6c", 0, 0, 0.2492], ["O", "3a", 0, 0, 0], ["N", "18f", 0.0088, 0.2301, 0.2478]], "relaxed_in": "r²SCAN", "starting_structure": "a calculated one, made by putting other elements into a structure from the Materials Project or the Crystallography Open Database and relaxing it with the learned potential PET-OMat"}, "ground_state": {"method": "r²SCAN", "program": "dft", "energy_above_hull_meV_per_atom": 0, "band_gap_eV": 0.0, "magnetic_order": "antiferromagnetic"}, "notes_on_the_results": {"notes": ["HSE06 can hold up moments and open a false gap in a compound of a 4d or 5d metal that is really a metal, as many ruthenates and molybdates are.", "The structure was relaxed as a metal's, since r²SCAN leaves it no gap.", "The remaining notes are on the crystal's structure and ground state.", "The ground state's Fermi level lies about 0.2 eV below a gap of about 0.6 eV, with 2 holes between them for every 30 atoms.", "The ground state leaves out spin–orbit coupling, which is strong on Ru, and can change or remove the moments, and with them the order and any gap."]}, "run_times": {"this_property": ["HSE06 single point with band energies, 2 runs (30 atoms, 32 k-points, spin-polarised): 84 s (bands at 1 k-point) and 93 s (bands at 3 k-points) on 32 vCPUs (AMD EPYC).", "PBEsol+U single point, 4 runs (30 atoms, 4 k-points, spin-polarised): 8 to 23 s each on 4 vCPUs (AMD EPYC), summing to 62 s.", "PBEsol+U search for the lowest filling of the orbitals (30 atoms, 4 k-points, spin-polarised, light settings): 9 s on 4 vCPUs (AMD EPYC).", "HSE06 single point with band energies (30 atoms, 32 k-points, bands at 1 k-point, spin-polarised): 7.4 min on 32 vCPUs (AMD EPYC).", "Together these used 5.6 vCPU-hours."]}}